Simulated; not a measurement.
{"formula": "Y5SnTe5", "space_group": "C2/m", "property": "electric field gradients and quadrupole couplings", "method": {"name": "r²SCAN+rVV10", "program": "dft", "known_error": "In our tests on 74 crystals, 83 quadrupole couplings of various elements lay typically 10% from the measured ones, and within 25% four times in five, though small ones can be far off."}, "notes": ["The gradients are for atoms at rest. Vzz is the tensor's principal value of largest size. A site's number counts its element's sites in the structure's order.", "Spin–orbit coupling is left out, which can move the gradients at and beside Sn and Te. In our tests it moved some heavy elements' by next to nothing, and Bi's in Bi₂Se₃ by over half."], "caution": "Some of these results are doubtful; see the notes after them.", "values": {"sites": {"Y1": {"Vzz_1e21_V_per_m2": -5.28, "asymmetry": 0.2}, "Y2": {"Vzz_1e21_V_per_m2": -3.39, "asymmetry": 0.86}, "Y3": {"Vzz_1e21_V_per_m2": -2.83, "asymmetry": 0.48}, "Sn": {"Vzz_1e21_V_per_m2": 3.68, "asymmetry": 0.05, "Vzz_axis": "along b (towards a neighbouring Y)"}, "Te1": {"Vzz_1e21_V_per_m2": -9.46, "asymmetry": 0.15}, "Te2": {"Vzz_1e21_V_per_m2": -3.7, "asymmetry": 0.14}, "Te3": {"Vzz_1e21_V_per_m2": -2.87, "asymmetry": 0.51}}}, "structure": {"cell": {"a": 13.737, "b": 6.152, "c": 8.669, "beta": 108.42}, "sites": [["Y", "2a", 0, 0, 0], ["Y", "4i", 0.3382, 0, 0.168], ["Y", "4i", 0.3381, 0, 0.6703], ["Sn", "2b", 0, 0.5, 0], ["Te", "2d", 0, 0.5, 0.5], ["Te", "4i", 0.1663, 0, 0.8298], ["Te", "4i", 0.1671, 0, 0.3368]], "relaxed_in": "r²SCAN+rVV10", "starting_structure": "a calculated one from the Alexandria database"}, "ground_state": {"method": "r²SCAN+rVV10", "program": "dft", "energy_above_hull_meV_per_atom": 0, "magnetic_order": "none"}, "notes_on_the_results": {"notes": ["By Löwdin's projections, Sn's p orbital along the axis of Vzz holds 1.13 electrons, and the two across it 1.16 each on average. These counts move charge from anions to cations, so they compare only between sites with like neighbours, and to about 0.03 electron. In our tests an imbalance of under 0.2 electron followed the gradient poorly.", "At Y1, Y2, Y3, Te1, Te2 and Te3, a coarser mesh of k-points may change the gradient by up to a quarter, or by 0.04 × 10²¹ V/m² where it is small.", "Where the asymmetry is near 1, Vzz's sign and axis say little."]}, "run_times": {"this_property": ["r²SCAN+rVV10 single point with electric field gradients, 2 runs (11 atoms): 19 s (288 k-points) and 28 s (576 k-points) on 16 vCPUs (AMD EPYC).", "r²SCAN+rVV10 single point (11 atoms, 288 k-points): 24 s on 16 vCPUs (AMD EPYC).", "Together these used 19 vCPU-minutes."]}}